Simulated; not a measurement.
{"formula": "V2Rh9Pt", "space_group": "P4/mmm", "property": "plasma frequency and Fermi velocity", "method": {"name": "r²SCAN", "program": "The DFT code and BoltzTraP2 26.3.1", "known_error": "In our tests on 28 metals, its plasma frequencies missed the measured ones by 13% in the median and were mostly too high, most of all in the magnets Fe and FeSn, at 1.7 and 2.6 times the measured."}, "notes": ["BoltzTraP2 interpolated the bands from 2052 irreducible k-points. The sums over the Fermi surface are at 300 K, without spin–orbit coupling. The plasma frequency is Drude's, unscreened. All electrons are taken to have one mean free path λ, which isn't calculated. Correlations that make electrons heavier are left out."], "structure": {"cell": {"a": 3.795, "c": 11.395}, "sites": [["V", "2g", 0, 0, 0.3321], ["Rh", "1c", 0.5, 0.5, 0], ["Rh", "2e", 0, 0.5, 0.5], ["Rh", "2h", 0.5, 0.5, 0.3365], ["Rh", "4i", 0, 0.5, 0.1747], ["Pt", "1a", 0, 0, 0]], "relaxed_in": "r²SCAN", "starting_structure": "a calculated one from the Alexandria database"}, "values": {"plasma_frequency_eV": 4.72, "rms_fermi_velocity_1e5_m_per_s": 3.7, "resistivity_times_mean_free_path_1e-16_ohm_m2": 9.2, "lowest_plasma_frequency_eV": 3.87, "highest_plasma_frequency_eV": 5.09, "resistivity_times_mean_free_path_along_best_axis_1e-16_ohm_m2": 8.0, "resistivity_times_mean_free_path_along_worst_axis_1e-16_ohm_m2": 13.2}, "ground_state": {"method": "r²SCAN", "program": "dft", "energy_above_hull_meV_per_atom": 17, "magnetic_order": "none"}, "notes_on_the_results": {"notes": ["The plasma frequency is 5.09 eV in the ab plane and 3.87 along c, with a root mean square of 4.72. On their own k-mesh, these sums have 0.85 states per eV and atom at the Fermi level.", "The resistivity times λ is 8.00 × 10⁻¹⁶ Ω m² in the ab plane and 13.2 along c, with a harmonic mean of 9.20."]}, "run_times": {"this_property": ["r²SCAN single point with band energies (12 atoms, 288 k-points, bands at 56 k-points): 15 s on 4 vCPUs (AMD EPYC).", "r²SCAN single point with band energies, 10 runs (12 atoms, 288 k-points): from 7 s (bands at 126 k-points) to 37 s (bands at 320 k-points) on 16 vCPUs, summing to 4.2 min.", "BoltzTraP2, band interpolation and Boltzmann transport, 5 runs (12 atoms, 16 bands): from 3 s (56 irreducible k-points) to 31 s (2,052 irreducible k-points) on 4 vCPUs (AMD EPYC), summing to 53 s.", "Together these used 71 vCPU-minutes."]}}